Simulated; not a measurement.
{"formula": "CsHgScCl6", "space_group": "P312", "property": "effective masses", "method": {"name": "r²SCAN+rVV10 without spin–orbit coupling or phonons, as the bare bands' conductivity masses, averaged over each edge's carriers at 300 K", "program": "The DFT code and BoltzTraP2 26.3.1", "known_error": "We have no test on bands as narrow as its holes', whose masses depend strongly on the functional, and whose real carriers often hop as small polarons, while in our tests the electrons' masses of 12 semiconductors were 8% off HSE06's."}, "notes": ["A carrier's mass is the harmonic mean over directions.", "The distance to the next band is the least at one k-point, among the states within 0.1 eV of the edge.", "Spin–orbit coupling on its heavy atoms can change the masses markedly.", "Coordinates of k are in the reciprocal axes of the conventional cell.", "The remaining notes are on the crystal's structure and ground state.", "The gap of a halide in r²SCAN+rVV10 is typically 25 to 35% too narrow, by our tests."], "caution": "Some of these results are doubtful; see the notes after them.", "structure": {"cell": {"a": 6.722, "c": 7.629}, "sites": [["Cs", "1a", 0, 0, 0], ["Hg", "1d", "1/3", "2/3", 0.5], ["Sc", "1f", "2/3", "1/3", 0.5], ["Cl", "6l", 0.382, 0.0199, 0.3068]], "relaxed_in": "r²SCAN+rVV10", "starting_structure": "a calculated one from the Alexandria database"}, "values": {"electron_mass_mₑ": 1.4, "electron_masses_by_direction_mₑ": {"in the ab plane": 1.0, "along c": 5.5}, "electron_density_of_states_mass_mₑ": 1.5, "effective_density_of_conduction_states_at_300_K_per_cm3": 4.4e+19, "conduction_bottom_at": "Γ", "distance_to_the_next_conduction_band_eV": 0.99, "hole_mass_mₑ": 8.5, "hole_masses_by_direction_mₑ": {"in the ab plane": 6.6, "along c": 20}, "hole_density_of_states_mass_mₑ": 15, "effective_density_of_valence_states_at_300_K_per_cm3": 1.4e+21, "valence_top_at": "Γ", "distance_to_the_next_valence_band_eV": 0.0}, "ground_state": {"method": "r²SCAN+rVV10", "program": "dft", "energy_above_hull_meV_per_atom": 59, "magnetic_order": "none"}, "notes_on_the_results": {"notes": ["With spin–orbit coupling the valence top is at a point near k = (0, 0, 0.17), so the holes' masses may differ from these."]}, "run_times": {"this_property": ["r²SCAN+rVV10 single point with band energies, 2 runs (9 atoms, 48 k-points): 7 s (bands at 1 k-point) and 14 s (bands at 33 k-points) on 4 vCPUs (Intel Xeon).", "r²SCAN+rVV10 single point with band energies, 4 runs (9 atoms, 48 k-points): from 7 s (bands at 60 k-points) to 22 s (bands at 320 k-points) on 16 vCPUs, summing to 60 s.", "BoltzTraP2, band interpolation and Boltzmann transport (9 atoms, 3 bands, 230 irreducible k-points): 2 s on 4 vCPUs (AMD EPYC).", "Together these used 18 vCPU-minutes."]}}